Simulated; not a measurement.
{"formula": "NaTc2Br8", "space_group": "P-1", "property": "effective masses", "method": {"name": "r²SCAN+rVV10 without spin–orbit coupling or phonons, as the bare bands' conductivity masses, averaged over each edge's carriers at 300 K", "program": "The DFT code and BoltzTraP2 26.3.1"}, "notes": ["A carrier's mass is the harmonic mean over directions.", "The distance to the next band is the least at one k-point, among the states within 0.1 eV of the edge.", "The moments are held in their order, which a real crystal may have lost at 300 K. Another order, even of nearly the same energy, can halve or double a heavy mass.", "Values are capped at 50 mₑ. A heavier mass is only rough, and the interpolation's noise can make it far too light.", "The remaining notes are on the crystal's structure and ground state.", "Without a U, the gap in r²SCAN+rVV10 of a compound with moments on an open d shell can be several times too narrow.", "r²SCAN+rVV10 can choose the wrong magnetic order, or give one to a crystal that really has none."], "caution": "Some of these results are doubtful; see the notes after them.", "structure": {"cell": {"a": 6.373, "b": 7.176, "c": 7.675, "alpha": 102.1, "beta": 91.91, "gamma": 114.96}, "sites": [["Na", "1a", 0, 0, 0], ["Tc", "2i", 0.2322, 0.4948, 0.6213], ["Br", "2i", 0.1951, 0.7417, 0.4364], ["Br", "2i", 0.2248, 0.7241, 0.9033], ["Br", "2i", 0.2954, 0.2557, 0.7874], ["Br", "2i", 0.314, 0.2819, 0.3361]], "relaxed_in": "r²SCAN+rVV10", "starting_structure": "a calculated one from the Alexandria database"}, "values": {"electron_mass_mₑ": 5.9, "electron_masses_by_direction_mₑ": {"at 14° from a": 2.7, "at 6° from [011]": 7.6, "at 18° from [01−1]": "over 50"}, "electron_density_of_states_mass_mₑ": 4.9, "effective_density_of_conduction_states_at_300_K_per_cm3": 2.7e+20, "distance_to_the_next_conduction_band_of_its_spin_eV": 0.08, "hole_mass_mₑ": 16, "hole_masses_by_direction_mₑ": {"at 10° from a": 7.0, "at 8° from [11−1]": 37, "at 22° from [111]": "over 50"}, "hole_density_of_states_mass_mₑ": 11, "effective_density_of_valence_states_at_300_K_per_cm3": 9.5e+20, "distance_to_the_next_valence_band_of_its_spin_eV": 0.74}, "ground_state": {"method": "r²SCAN+rVV10", "program": "dft", "energy_above_hull_meV_per_atom": 41, "magnetic_order": "antiferromagnetic"}, "notes_on_the_results": {"notes": ["Electrons: 2.71 mₑ at 14° from a, 7.59 at 6° from [011] and 110 at 18° from [01−1], with a harmonic mean of 5.89. Their density-of-states mass, with all bands and valleys, is 4.88 mₑ. At the edge's own wavevector, the next band of its spin lies 0.25 eV higher. Among the states within 0.1 eV of the edge, that vertical distance falls to about 0.08 eV.", "Holes: 7.04 mₑ at 10° from a, 37.4 at 8° from [11−1] and 61 at 22° from [111], with a harmonic mean of 16.2. Their density-of-states mass, with all bands and valleys, is 11.3 mₑ. At the edge's own wavevector, the next band of its spin lies 0.88 eV lower. Among the states within 0.1 eV of the edge, that vertical distance falls to about 0.74 eV.", "HSE06 puts a band edge in another valley, so the masses may differ from these.", "The gap of these bands, 0.59 eV, is well under HSE06's, 1.17, so their edges may be other states than the real ones, or have other shapes.", "The magnetic cell is twice as large as the crystal's primitive cell. That folds the bands, so the next band can be the same one, brought from another wavevector."], "on_the_method": {"known_error": "We have no test on magnets or on bands as narrow as its electrons' and holes', whose masses depend strongly on the functional, and whose real carriers often hop as small polarons."}}, "run_times": {"this_property": ["r²SCAN+rVV10 single point with band energies, 5 runs (22 atoms, 72 k-points, spin-polarised): from 30 s (bands at 1 k-point) to 4.5 min (bands at 290 k-points) on 16 vCPUs (Intel Xeon), summing to 13 min.", "BoltzTraP2, band interpolation and Boltzmann transport (22 atoms, 12 bands, 301 irreducible k-points): 4 s on 4 vCPUs (Intel Xeon).", "Together these used 3.6 vCPU-hours."]}}